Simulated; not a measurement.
{"formula": "C5H5ClN2", "space_group": "P2_1/c", "property": "orbital make-up of the electronic states", "method": {"name": "r²SCAN+rVV10, with Löwdin's projections of the states", "program": "our DFT code", "known_error": "In our tests on 61 crystals, our DFT code and VASP agreed within 0.05 eV on a centre and 1 point on a share nine times in ten, but another choice of orbitals often changes a share by 10 to 60% of itself, and typically moves a centre by 0.1 eV, or by 0.3 for an early metal's d and 0.7 for a metal's p."}, "notes": ["Our DFT code projects the states on free atoms' orbitals, made orthogonal by Löwdin's method, and our own script averages over energy, so counts and shares are approximate.", "A shell's centre is the mean energy of the middle 80% of its filled states, over all its element's atoms, and its marks are the means around their 10% and 90% points. Its count includes its share of the bonds, so a formally empty shell has one too.", "Energies are from the valence-band top, and states are counted down to −12 eV. A shell may have gaps between its marks, so its centre is a mean and needn't be a level. Weight in a distant band can pull a mark far out, and the centre too.", "The shares of the highest filled and the lowest empty state are means over any states that are degenerate with them. Those within 0.3 eV can differ, since a flatter band nearby can outweigh that state.", "The rest of the states lies in shells that aren't named, such as most elements' outer s, or in no orbital, as between the atoms.", "The remaining notes are on the crystal's structure and ground state.", "In a crystal of molecules, the gap in r²SCAN+rVV10 was typically 35 to 45% narrower than by G₀W₀ in our tests."], "caution": "Some of these results are doubtful; see the notes after them.", "values": {"filled_shells": {"C 2p": {"electrons_per_atom": 2.7, "centre_eV": -5.78, "lower_mark_eV": -10.4, "upper_mark_eV": -1.7}, "H 1s": {"electrons_per_atom": 0.6, "centre_eV": -7.06, "lower_mark_eV": -10.7, "upper_mark_eV": -4.3}, "N 2p": {"electrons_per_atom": 3.9, "centre_eV": -5.01, "lower_mark_eV": -9.8, "upper_mark_eV": -0.9}, "Cl 3p": {"electrons_per_atom": 5.1, "centre_eV": -3.79, "lower_mark_eV": -7.1, "upper_mark_eV": -1.9}}, "shares_within_0.3_eV_of_the_valence_band_top_percent": {"C 2p": 46, "N 2p": 42, "Cl 3p": 10, "the rest": 2}, "shares_within_0.3_eV_of_the_conduction_band_bottom_percent": {"C 2p": 71, "N 2p": 21, "H 1s": 1, "Cl 3p": 1, "the rest": 6}, "shares_of_the_highest_filled_state_percent": {"C 2p": 48, "N 2p": 40, "Cl 3p": 9, "the rest": 2}, "shares_of_the_lowest_empty_state_percent": {"C 2p": 71, "N 2p": 20, "H 1s": 1, "Cl 3p": 1, "the rest": 7}}, "structure": {"cell": {"a": 13.205, "b": 5.743, "c": 7.011, "beta": 103.87}, "sites": [["C", "4e", 0.1489, 0.1459, 0.469], ["C", "4e", 0.2208, 0.7046, 0.0973], ["C", "4e", 0.2466, 0.2219, 0.4447], ["C", "4e", 0.3187, 0.6403, 0.0772], ["C", "4e", 0.332, 0.0789, 0.5009], ["H", "4e", -0.0067, 0.2164, 0.4306], ["H", "4e", 0.065, 0.0747, 0.8376], ["H", "4e", 0.2081, 0.6261, 0.6567], ["H", "4e", 0.2545, 0.1071, 0.8851], ["H", "4e", 0.4078, 0.1348, 0.4851], ["N", "4e", 0.0638, 0.2146, 0.9239], ["N", "4e", 0.1375, 0.5651, 0.0456], ["Cl", "4e", 0.4228, 0.6676, 0.6387]], "relaxed_in": "r²SCAN+rVV10", "starting_structure": "a measured one from the Crystallography Open Database"}, "ground_state": {"method": "r²SCAN+rVV10", "program": "our DFT code", "energy_above_hull_meV_per_atom": 272, "magnetic_order": "none"}, "notes_on_the_results": {"notes": ["What a shell has below the lowest energy that is counted, as in the 2s bands of N, O and F, is left out, so its count can be short. That limit may run through a band here, so the marks and centres of C 2p and H 1s may depend on it."]}, "run_times": {"this_property": ["Our DFT code, r²SCAN+rVV10 single point with density of states (52 atoms, 60 k-points, 400-point k-mesh for the density of states): 1.9 min on 16 vCPUs (Intel Xeon)."]}}